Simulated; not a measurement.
{"formula": "CsTl2In3Br6", "space_group": "C2/m", "property": "relaxed structure and formation energy", "method": {"name": "r²SCAN+rVV10", "program": "our DFT code"}, "notes": ["The values with spin–orbit coupling rest on a further run, with no atom moved. All the others leave it out. In our tests on six compounds, our DFT code and VASP differed by 0.01 eV per atom on average in the coupling's effect on the formation energy.", "The hull is built from a list of measured and predicted phases of these elements, in the same method. Most of those were relaxed by a learned potential and then loosely by DFT, which in a few left the potential's cell as it was.", "Without spin–orbit coupling, which lowers free atoms of Tl, Pb, Bi and Po, the cohesive energy is too high.", "A label such as In1 counts that element's sites, in the structure's order.", "The formation energy is relative to bcc Cs, hcp Tl, fcc In and solid Br₂.", "Our list of phases has no other structure of this formula, so none was compared.", "Without spin–orbit coupling, the gap in r²SCAN+rVV10 of a halide of Tl or Pb is typically about 10% too narrow.", "With spin–orbit coupling a gap in r²SCAN+rVV10 is usually too narrow, so it needn't be nearer the real one than the gap without."], "caution": "Some of these results are doubtful; see the notes after them.", "structure": {"cell": {"a": 16.89, "b": 5.619, "c": 8.257, "beta": 91.37}, "sites": [["Cs", "2a", 0, 0, 0], ["Tl", "4i", 0.3361, 0, 0.5382], ["In", "2c", 0, 0, 0.5], ["In", "4i", 0.3217, 0, 0.0671], ["Br", "4i", 0.1694, 0, 0.744], ["Br", "4i", 0.171, 0, 0.2604], ["Br", "4i", 0.507, 0, 0.7329]], "relaxed_in": "r²SCAN+rVV10", "before_relaxation": {"source": "a calculated one from the Alexandria database", "space_group": "C2/m", "cell": {"a": 21.01, "b": 4.832, "c": 9.661, "beta": 102.65}, "sites": [["Cs", "2a", 0, 0, 0], ["Tl", "4i", 0.3315, 0, 0.6601], ["In", "2c", 0, 0, 0.5], ["In", "4i", 0.3316, 0, 0.1698], ["Br", "4i", 0.1678, 0, 0.5899], ["Br", "4i", 0.1764, 0, 0.0925], ["Br", "4i", 0.4959, 0, 0.7292]]}}, "values": {"formation_energy_eV_per_atom": -1.001, "energy_above_hull_meV_per_atom": 38, "cohesive_energy_eV_per_atom": 2.86, "band_gap_eV": 2.19, "gap_is_direct": false, "least_direct_gap_eV": 2.27, "density_g_per_cm3": 5.79, "volume_Å3_per_atom": 32.64, "magnetic_order": "none", "formation_energy_with_spin_orbit_eV_per_atom": -0.968, "band_gap_with_spin_orbit_eV": 2.0, "least_direct_gap_with_spin_orbit_eV": 2.16, "dimensions_of_bonding": 3, "is_polar": false, "nearest_neighbours_Å": {"In–Br": 3.04, "Tl–Br": 3.27, "Cs–Br": 3.56}, "neighbours": {"Cs": "8 Br (2 at 3.56, 4 at 3.58 and 2 at 3.60 Å) and 6 In (2 at 4.13 and 4 at 4.17 Å) [CsBr₈ cube]", "Tl": "8 Br at 3.27 to 3.65 Å [TlBr₈ cube]", "In1": "8 Br (4 at 3.40, 2 at 3.46 and 2 at 3.54 Å), 4 Tl at 3.96 Å and 2 Cs at 4.13 Å [InBr₈ cube]", "In2": "5 Br at 3.04 to 3.66 Å [2 more Br at 3.90 Å]", "Br1": "4 In (2 at 3.22, 1 at 3.46 and 1 at 3.66 Å), 3 Tl (1 at 3.32 and 2 at 3.65 Å) and 1 Cs at 3.60 Å", "Br2": "2 In at 3.04 and 3.54 Å, 3 Tl (2 at 3.27 and 1 at 3.57 Å) and 1 Cs at 3.56 Å", "Br3": "2 Tl at 3.27 and 3.51 Å, 3 In (1 at 3.30 and 2 at 3.40 Å) and 2 Cs at 3.58 Å"}, "shortest_distances_of_other_pairs_Å": {"In–In": 3.85, "Tl–In": 3.89}, "lowest_mixture_of_other_formulas": [{"formula": "Cs3In2Br9", "space_group": "P6_3/mmc", "share_of_atoms": 0.389, "formation_energy_eV_per_atom": -1.537, "structure_is_from": "Alexandria"}, {"formula": "TlBr", "space_group": "Pm-3m", "share_of_atoms": 0.333, "formation_energy_eV_per_atom": -0.954, "structure_is_from": "the Materials Project"}, {"formula": "InBr", "space_group": "Cmcm", "share_of_atoms": 0.167, "formation_energy_eV_per_atom": -0.741, "structure_is_from": "the Materials Project"}, {"formula": "In", "share_of_atoms": 0.111}], "energy_above_that_mixture_meV_per_atom": 38}, "notes_on_the_results": {"notes": ["DFT reaches this structure both by itself and after a learned potential has taken the relaxation's first steps. No distortion of lower symmetry was looked for, except any that an order of spins or orbitals brings, so the crystal may be unstable against one.", "The crystal's relaxation moved far from the starting structure.", "Through its 8 Br, Tl shares faces with 2 Tl and 3 In, edges with 3 Tl and 3 In, and corners with 6 In. Through its 8 Br, In1 shares faces with 4 Tl, edges with 2 Tl and 6 In, and corners with 4 In. Through its 5 Br, In2 shares a face with 1 Tl, edges with 2 Tl and 4 In, and corners with 6 Tl and 4 In (In–Br–In 122 to 178°). That count leaves out Cs.", "No moments survive from a start with parallel spins.", "The band gap is indirect, from Γ to the zone-boundary point k = (0.5, 0.5, 0). The least direct gap lies at the zone-boundary point k = (0.5, 0.5, 0). Here k is in the reciprocal axes of the conventional cell."], "on_the_method": {"known_error": "On compounds with a large volume per atom in our tests, it missed measured formation enthalpies by 0.06 eV per atom and volumes by 1.7% on average. Its competing phases and elements may have used any of our builds. Put on one zero, their energies agreed within 0.13 meV per atom in nine of ten, but about one magnetic run in fifty ended in another state."}}, "run_times": {"relaxation_and_ground_state": ["The learned potential PET-MAD, first guess at the structure, which DFT may not use (12 atoms): 20 s on 4 vCPUs (Intel Xeon).", "Our DFT code, r²SCAN+rVV10 single point, 3 runs (12 atoms): from 18 s (24 k-points) to 34 s (25 k-points, spin-polarised) on 4 vCPUs (Intel Xeon), summing to 86 s.", "Our DFT code, r²SCAN+rVV10 relaxation, 5 runs (12 atoms): from 11 s (120 k-points, 2 steps) to 23 s (15 k-points, 14 steps) on 16 vCPUs (Intel Xeon), summing to 81 s.", "Our DFT code, r²SCAN+rVV10 single point with band energies (12 atoms, 24 k-points, bands at 62 k-points): 9 s on 16 vCPUs (Intel Xeon).", "Our DFT code, r²SCAN+rVV10 single point with band energies (12 atoms, 24 k-points, bands at 12 k-points): 21 s on 4 vCPUs (Intel Xeon).", "Our DFT code, r²SCAN+rVV10+SOC single point with band energies, 2 runs (12 atoms, 24 k-points): 15 s (bands at 10 k-points) and 16 s (with a search for the band edges over many further k-points) on 16 vCPUs (Intel Xeon).", "Together these used 41 vCPU-minutes."]}}